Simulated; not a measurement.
{"series": "Reduction of Sn(IV) with 3 × L, at a net charge of −1, to Sn(II), with a proton for each electron", "what_changes": "the ligand L", "about": "These values are gathered from the members' own records, and the series may have further members that aren't given here. A pair of members is compared in the methods that have both. The methods disagree on it if two put it in opposite orders, each by more than any stated margin, and it's otherwise too close to tell if one is within that margin. Signs are counted likewise. A percentage is null where the mean size is within the margin. Agreement between methods doesn't show that they're right.", "quantities": [{"quantity": "standard potential against the hydrogen electrode, in V, with 12 outer waters", "methods_and_checks": ["Single points in def2-TZVPD and SMD water, with any CCSD(T) in a local approximation (DLPNO) and near its basis limit, on B3LYP-D4's structures and vibrations of the lowest forms that a learned potential proposed, at 25 °C. Any CCSD(T) has ωB97M-V's outer waters. All methods share their arrangements, which scatter by about 6 kJ/mol a solute, so small differences between members may be chance. Against 76 potentials that were measured, or follow from measured constants, ωB97M-V's values with 12 outer waters were 0.20 V off on average (34% of their mean size), with a mean error of +0.12. The other methods' average misses were: PBE0-D3(BJ) 0.19, r²SCAN-D4 0.31, CCSD(T) 0.08 (on 12). Between like-charged cases that differ only in the ion or the ligand, the 104 changes were off by 35% of their measured mean size, and 96% of the 83 of 0.2 V or more had the right sign. Within one oxidation state, the 46 changes were off by 14% of their measured mean size, and 100% of the 35 of 0.2 V or more had the right sign. The check of ωB97M-V, whose marks were 0.3 V, 50% and 85%, was passed."], "members": [{"member": "chloride", "note": "[SnCl₃(OH)₂(H₂O)]⁻ + 2 H⁺ + 2 e⁻ ⇌ [SnCl₃]⁻ + 3 H₂O.", "ωB97M-V": 0.23, "PBE0-D3(BJ)": 0.36, "r²SCAN-D4": 0.15, "CCSD(T)": 0.22}, {"member": "fluoride", "note": "[SnF₃(OH)₂(H₂O)]⁻ + 2 H⁺ + 2 e⁻ ⇌ [SnF₃]⁻ + 3 H₂O.", "ωB97M-V": 0.15, "PBE0-D3(BJ)": 0.28, "r²SCAN-D4": 0.09, "CCSD(T)": 0.09}], "agreement": {"margin": 0.05, "all methods": {"on_each_member's_sign": {"agree": 2, "disagree": 0}, "on_each_pair's_order": {"agree": 1, "disagree": 0}}, "PBE0-D3(BJ) against ωB97M-V": {"on_each_member's_sign": {"agree": 2, "disagree": 0}, "on_each_pair's_order": {"agree": 1, "disagree": 0}, "mean_difference": 0.13, "mean_absolute_difference_as_percent_of_the_mean_size": 68.4, "mean_absolute_difference_in_changes_between_members_as_percent_of_their_mean_size": 0.0}, "r²SCAN-D4 against ωB97M-V": {"on_each_member's_sign": {"agree": 2, "disagree": 0}, "on_each_pair's_order": {"agree": 1, "disagree": 0}, "mean_difference": -0.07, "mean_absolute_difference_as_percent_of_the_mean_size": 36.8, "mean_absolute_difference_in_changes_between_members_as_percent_of_their_mean_size": 25.0}, "CCSD(T) against ωB97M-V": {"on_each_member's_sign": {"agree": 2, "disagree": 0}, "on_each_pair's_order": {"agree": 1, "disagree": 0}, "mean_difference": -0.035, "mean_absolute_difference_as_percent_of_the_mean_size": 18.4, "mean_absolute_difference_in_changes_between_members_as_percent_of_their_mean_size": 62.5}}}, {"quantity": "standard potential against the hydrogen electrode, in V, with no outer waters", "methods_and_checks": ["Single points in def2-TZVPD and SMD water, with any CCSD(T) in a local approximation (DLPNO) and near its basis limit, on B3LYP-D4's structures and vibrations of the lowest forms that a learned potential proposed, at 25 °C. Each species' form was chosen by ωB97M-V, allowing for outer waters, and so needn't be its lowest without them, or in another method. Against 76 potentials that were measured, or follow from measured constants, ωB97M-V's values with no outer waters were 0.47 V off on average (83% of their mean size), with a mean error of +0.43. The other methods' average misses were: PBE0-D3(BJ) 0.36, r²SCAN-D4 0.27, LC-ωPBE-D3(BJ) 0.44, CCSD(T) 0.29 (on 12). Between like-charged cases that differ only in the ion or the ligand, the 104 changes were off by 29% of their measured mean size, and 99% of the 83 of 0.2 V or more had the right sign. Within one oxidation state, the 46 changes were off by 18% of their measured mean size, and 100% of the 35 of 0.2 V or more had the right sign. The check of ωB97M-V, whose marks were 0.3 V, 50% and 85%, was missed."], "members": [{"member": "chloride", "note": "[SnCl₃(OH)₂(H₂O)]⁻ + 2 H⁺ + 2 e⁻ ⇌ [SnCl₃]⁻ + 3 H₂O.", "ωB97M-V": 0.47, "PBE0-D3(BJ)": 0.56, "r²SCAN-D4": 0.38, "LC-ωPBE-D3(BJ)": 0.39, "CCSD(T)": 0.47}, {"member": "fluoride", "note": "[SnF₃(OH)₂(H₂O)]⁻ + 2 H⁺ + 2 e⁻ ⇌ [SnF₃]⁻ + 3 H₂O.", "ωB97M-V": 0.34, "PBE0-D3(BJ)": 0.41, "r²SCAN-D4": 0.22, "LC-ωPBE-D3(BJ)": 0.28, "CCSD(T)": 0.29}], "agreement": {"margin": 0.05, "all methods": {"on_each_member's_sign": {"agree": 2, "disagree": 0}, "on_each_pair's_order": {"agree": 1, "disagree": 0}}, "PBE0-D3(BJ) against ωB97M-V": {"on_each_member's_sign": {"agree": 2, "disagree": 0}, "on_each_pair's_order": {"agree": 1, "disagree": 0}, "mean_difference": 0.08, "mean_absolute_difference_as_percent_of_the_mean_size": 19.8, "mean_absolute_difference_in_changes_between_members_as_percent_of_their_mean_size": 15.4}, "r²SCAN-D4 against ωB97M-V": {"on_each_member's_sign": {"agree": 2, "disagree": 0}, "on_each_pair's_order": {"agree": 1, "disagree": 0}, "mean_difference": -0.105, "mean_absolute_difference_as_percent_of_the_mean_size": 25.9, "mean_absolute_difference_in_changes_between_members_as_percent_of_their_mean_size": 23.1}, "LC-ωPBE-D3(BJ) against ωB97M-V": {"on_each_member's_sign": {"agree": 2, "disagree": 0}, "on_each_pair's_order": {"agree": 1, "disagree": 0}, "mean_difference": -0.07, "mean_absolute_difference_as_percent_of_the_mean_size": 17.3, "mean_absolute_difference_in_changes_between_members_as_percent_of_their_mean_size": 15.4}, "CCSD(T) against ωB97M-V": {"on_each_member's_sign": {"agree": 2, "disagree": 0}, "on_each_pair's_order": {"agree": 1, "disagree": 0}, "mean_difference": -0.025, "mean_absolute_difference_as_percent_of_the_mean_size": 6.2, "mean_absolute_difference_in_changes_between_members_as_percent_of_their_mean_size": 38.5}}}]}